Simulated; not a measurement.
{"formula": "BaMn(CO3)2", "space_group": "R-3", "property": "Bader charges", "method": {"name": "r²SCAN+U (U = 1.7 eV on Mn), with Bader's analysis of the density", "program": "our DFT code", "known_error": "In our tests on over 100 crystals, our DFT code's and VASP's mean charges of an element differed by 0.01 e in the median, and by about 0.3 e at most, in perchlorates, where our DFT code's match a calculation with all the electrons."}, "notes": ["A Bader charge is not an oxidation state: in a salt it's usually smaller, and in an alloy it also counts how the atoms share the space.", "Our own script averages the atoms' charges, and gives any maximum of the density on a bond between two like atoms of a non-metal or metalloid to those atoms.", "The remaining notes are on the crystal's structure and ground state.", "In our tests on oxides of divalent Mn or Ni, the gap in r²SCAN with a U was mostly too narrow, by up to 1.8 eV.", "r²SCAN+U can choose the wrong magnetic order, or give one to a crystal that really has none."], "values": {"mean_charges_e": {"Ba": 1.7, "Mn": 1.64, "C": 2.36, "O": -1.34}, "mean_basin_volumes_Å3": {"Ba": 24.4, "Mn": 9.8, "C": 3.4, "O": 14.8}}, "structure": {"cell": {"a": 5.103, "c": 17.265}, "sites": [["Ba", "3a", 0, 0, 0], ["Mn", "3b", 0, 0, 0.5], ["C", "6c", 0, 0, 0.2417], ["O", "18f", 0.0484, 0.4738, 0.9103]], "relaxed_in": "r²SCAN+U (U = 1.7 eV on Mn)", "starting_structure": "a calculated one from the Open Quantum Materials Database"}, "ground_state": {"method": "r²SCAN+U", "program": "our DFT code", "energy_above_hull_meV_per_atom": 15, "magnetic_order": "antiferromagnetic"}, "run_times": {"this_property": ["Our DFT code, r²SCAN+U single point with Bader charges (20 atoms, 200 k-points, spin-polarised): 59 s on 16 vCPUs (AMD EPYC)."]}}